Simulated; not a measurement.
{"formula": "Y4PtSeS2", "space_group": "P2/m", "property": "plasma frequency and Fermi velocity", "method": {"name": "r²SCAN", "program": "The DFT code and BoltzTraP2 26.3.1", "known_error": "In our tests on 28 metals, its plasma frequencies missed the measured ones by 13% in the median and were mostly too high, most of all in the magnets Fe and FeSn, at 1.7 and 2.6 times the measured."}, "notes": ["BoltzTraP2 interpolated the bands from 2232 irreducible k-points. The sums over the Fermi surface are at 300 K, without spin–orbit coupling. The plasma frequency is Drude's, unscreened. All electrons are taken to have one mean free path λ, which isn't calculated. Correlations that make electrons heavier are left out."], "structure": {"cell": {"a": 7.011, "b": 3.944, "c": 7.003, "beta": 109.12}, "sites": [["Y", "2m", 0.2399, 0, 0.7412], ["Y", "2n", 0.2393, 0.5, 0.2468], ["Pt", "1a", 0, 0, 0], ["Se", "1e", 0.5, 0.5, 0], ["S", "1f", 0, 0.5, 0.5], ["S", "1g", 0.5, 0, 0.5]], "relaxed_in": "r²SCAN", "starting_structure": "a calculated one from the Alexandria database"}, "values": {"plasma_frequency_eV": 2.94, "rms_fermi_velocity_1e5_m_per_s": 3.94, "resistivity_times_mean_free_path_1e-16_ohm_m2": 23.8, "lowest_plasma_frequency_eV": 2.72, "highest_plasma_frequency_eV": 3.3, "resistivity_times_mean_free_path_along_best_axis_1e-16_ohm_m2": 19.8, "resistivity_times_mean_free_path_along_worst_axis_1e-16_ohm_m2": 27.2}, "ground_state": {"method": "r²SCAN", "program": "dft", "energy_above_hull_meV_per_atom": 35, "magnetic_order": "none"}, "notes_on_the_results": {"notes": ["The plasma frequency is 3.30 eV at 9° from [101], 2.76 at 9° from [10−1] and 2.72 along b, with a root mean square of 2.94. On their own k-mesh, these sums have 0.49 states per eV and atom at the Fermi level.", "The resistivity times λ is 19.8 × 10⁻¹⁶ Ω m² at 10° from [101], 25.7 at 10° from [10−1] and 27.2 along b, with a harmonic mean of 23.8."]}, "run_times": {"this_property": ["r²SCAN single point with band energies, 7 runs (8 atoms, 240 k-points): from 12 s (bands at 113 k-points) to 33 s (bands at 2,232 k-points) on 16 vCPUs (AMD EPYC), summing to 2.2 min.", "BoltzTraP2, band interpolation and Boltzmann transport, 4 runs (8 atoms, 4 bands): from 2 s (113 irreducible k-points) to 21 s (2,232 irreducible k-points) on 4 vCPUs (AMD EPYC), summing to 30 s.", "Together these used 37 vCPU-minutes."]}}